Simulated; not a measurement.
{"formula": "BaSn2O2(OH)2", "space_group": "P2_1/m", "property": "doping limits", "method": {"name": "r²SCAN+rVV10 supercells of the charged native defects, at one k-point, corrected for their size, and set against HSE06's band edges", "program": "VASP 6.6.1, with our DFT code for the band edges and the permittivity, and pydefect 0.10.1 for the correction", "known_error": "Where two crystals' limits differed by 0.75 eV or more, the one with the lower value had reached the higher measured carrier density in 26 of 26 p-type pairs, mostly against three oxides, and 36 of 47 n-type ones, and in wide gaps the limits can be too hopeful by 0.7 eV or more."}, "notes": ["A limit is the Fermi level at which the first of these native defects costs nothing, and says nothing of whether a dopant dissolves or is shallow.", "The remaining notes are on the crystal's structure and ground state.", "The gap in r²SCAN+rVV10 is typically 20 to 30% too narrow, by our tests."], "values": {"host_band_gap_eV": 2.65, "p_type_limit_above_valence_band_eV": 0.48, "n_type_limit_below_conduction_band_eV": null, "growth_for_these_limits": "the one that needs the least gas"}, "structure": {"cell": {"a": 7.181, "b": 5.731, "c": 7.514, "beta": 108.46}, "sites": [["Ba", "2e", 0.191, 0.25, 0.4351], ["Sn", "2e", 0.0873, 0.25, 0.8927], ["Sn", "2e", 0.6475, 0.25, 0.1425], ["O", "2e", 0.5289, 0.25, 0.3593], ["O", "2e", 0.7942, 0.25, 0.7081], ["O", "4f", 0.1466, 0.5013, 0.7247], ["H", "2e", 0.6348, 0.25, 0.4805], ["H", "2e", 0.7042, 0.25, 0.7808]], "relaxed_in": "r²SCAN+rVV10", "starting_structure": "a measured one from the Crystallography Open Database"}, "ground_state": {"method": "r²SCAN+rVV10", "program": "our DFT code", "energy_above_hull_meV_per_atom": 30, "magnetic_order": "none"}, "notes_on_the_results": {"notes": ["The limits are from vacancies of Ba, Sn, O and H; the vacancy of a whole OH group; interstitial Ba, Sn, O and H; the antisites Ba on Sn, Ba on O, Ba on H, Sn on Ba, Sn on O, Sn on H, O on Ba, O on Sn, O on H, H on Ba, H on Sn and H on O. Of the sites of O, only three were calculated. Net charges are in brackets, with any spin. The elements' usual charges are no guide here, so each is taken with its electrons paired at growing charges of both signs, up to one that is too great for it, and beyond 4 only as far as its ions' full charges lead. One that involves only Ba keeps its usual charge, though. Unpaired electrons are tried where one of those states has a level for them. A listed state needn't be the defect's stable one anywhere in the gap, and at a high charge may include carriers that the host traps beside it. A defect that rebuilds its bonds in a way that wasn't calculated may cost less, which would make a limit too hopeful. No group was calculated as an interstitial. The supercell has 72 atoms, and its images lie 10.3 Å apart. There, at one mean-value k-point, away from Γ, VASP relaxed 292 defect structures with PBEsol, and then, with r²SCAN+rVV10, each defect's best at each charge that it held. A relaxation stops, often at its first step in the second functional, once it is predicted to gain under 4 meV more in the first or 8 meV in the second, and that gain is counted. One that runs out of steps may have up to 50 meV left. The size correction (after Kumagai and Oba) uses a static permittivity of 7.1 to 15.0 by axis.", "Aligned by the mean electrostatic potential, HSE06's valence-band top lies 0.28 eV below r²SCAN+rVV10's, and its conduction-band bottom 0.19 eV above r²SCAN+rVV10's, whose gap is 2.19 eV with the supercell's settings. These values leave out spin–orbit coupling, which hardly changes the ground state's gap. The chemical potentials are bounded by the crystal's competing phases, calculated in our DFT code with r²SCAN+rVV10 at 0 K, and by H₂ and O₂ at 1000 K and 1 bar, with free energies from CODATA and the NIST-JANAF tables. Any lower form of its own formula is ignored. These energies put the crystal 30 meV per atom above its competing phases of other formulas, which is within the functional's error, so it is taken as level with them, which narrows the chemical potentials' range or fixes them.", "p-type limit: 0.48 eV, counted from the valence-band top into the gap. With the Fermi level there, interstitial H (+) costs nothing. This is with chemical potentials, counted from the elements at 0 K, of −4.00 eV for Ba, 0.00 eV for Sn, −2.93 eV for O and −0.20 eV for H, in equilibrium with elemental Sn, solid BaSnO₃, solid BaSn(OH)₆ from the Materials Project and solid SnO₂ from the Materials Project. By these energies the crystal can't form from H₂ and O₂ at 1000 K and 1 bar (−0.71 eV for H and −1.10 eV for O), so the growth that needs the least of those gases is taken, whether or not it is the best. For p-type doping it is usually the worst.", "In that growth, with the Fermi level at the valence-band top, the formation energies, in the order in which the donors would pin it, are −0.48 eV for interstitial H (+), −0.28 eV for the O vacancy (2+), −0.11 eV for the OH vacancy (+), −0.03 eV for H on O (+), 0.31 eV for the OH vacancy (2+, spin 1/2), 0.53 eV for interstitial Sn (2+), 0.29 eV for the O vacancy (+, spin 1/2), 1.36 eV for Sn on O (4+), 1.59 eV for interstitial Sn (4+), 1.31 eV for Sn on H (3+), 1.34 eV for Sn on O (3+, spin 1/2), 0.90 eV for interstitial Ba (2+), 1.06 eV for Sn on O (2+), 0.55 eV for Sn on H (+), 2.09 eV for interstitial Sn (3+, spin 1/2), 1.98 eV for Sn on H (2+, spin 1/2), 1.63 eV for Ba on H (+), 1.80 eV for interstitial Sn (+, spin 1/2), 1.97 eV for Sn on O (+, spin 1/2), 2.33 eV for the H vacancy (+), 4.90 eV for interstitial O (2+), 3.09 eV for H on Sn (+), 3.60 eV for H on Ba (+), 4.07 eV for O on H (+) and 4.51 eV for interstitial O (+, spin 1/2). Where a defect costs more at a greater charge, by these energies it never takes that charge with the Fermi level in the gap. For the Sn vacancy (2+), a lower form of interstitial Sn (2+), a lower form of interstitial Sn (4+), Ba on O (2+), Ba on O (4+), a lower form of Sn on O (4+), O on Ba (2+) and O on Sn (2+) there is only a rough estimate from PBEsol, by which each would pin the Fermi level later. Interstitial H (+) has 1 O at 0.98 Å.", "n-type limit: not settled, since the whole cell rearranged around O on Ba (4−), which might pin first. The structures that did settle put it at 0.22 eV or more, counted from the conduction-band bottom into the gap. With the Fermi level at that value, the H vacancy (−) costs nothing. This is in the same growth.", "In that growth, with the Fermi level at the conduction-band bottom, the formation energies, in the order in which the acceptors would pin it, are −0.22 eV for the H vacancy (−), −0.16 eV for interstitial O (2−), 0.15 eV for the Ba vacancy (2−), 0.35 eV for interstitial H (−), 1.52 eV for O on Sn (4−), 0.42 eV for H on Sn (−), 0.96 eV for the Sn vacancy (2−), 1.48 eV for Sn on H (3−), 0.65 eV for H on Ba (−), 1.35 eV for Sn on H (2−, spin 1/2), 0.70 eV for the OH vacancy (−), 0.72 eV for interstitial O (−, spin 1/2), 2.19 eV for O on Sn (3−, spin 1/2), 1.46 eV for Sn on O (2−), 3.86 eV for interstitial Sn (4−), 1.95 eV for interstitial Sn (2−), 1.97 eV for H on O (2−, spin 1/2), 3.32 eV for interstitial Sn (3−, spin 1/2), 1.44 eV for Sn on H (−), 1.74 eV for Sn on O (−, spin 1/2), 1.83 eV for H on O (−), 4.26 eV for O on Sn (2−), 2.25 eV for interstitial Sn (−, spin 1/2), 2.27 eV for the Ba vacancy (−, spin 1/2), 4.63 eV for O on Ba (2−), 5.78 eV for Ba on O (2−), 3.08 eV for the Sn vacancy (−, spin 1/2), 3.19 eV for O on H (−), 5.71 eV for O on Sn (−, spin 1/2) and 6.32 eV for O on Ba (−, spin 1/2). Where a defect costs more at a greater charge, by these energies it never takes that charge with the Fermi level in the gap. For Sn on O (4−), a lower form of O on Ba (2−) and O on H (3−) there is only a rough estimate from PBEsol, by which each would pin the Fermi level later. Around the H vacancy (−), its nearest O (at first 0.97 Å away) moves about 0.35 Å outwards.", "HSE06 often falls short in a gap this wide. DD-RSH-CAM, a hybrid whose exact exchange follows the crystal's screening in r²SCAN, puts the band edges 3.3 eV apart, by our DFT code and without spin–orbit coupling. In oxides that is often 0.5 eV or more too wide. With its edges in place of HSE06's, the same defects would give a p-type limit of 0.93 eV. In our tests on four oxides and nitrides, published n-type limits lay within about 0.2 eV of DD-RSH-CAM's, and three p-type ones between the two hybrids'.", "The Sn vacancy (4+), the O vacancy (4+), the O vacancy (3+), the H vacancy (3+), the OH vacancy (3+), interstitial O (4+), interstitial H (3+), interstitial H (2+), Ba on Sn (2+), Ba on Sn (+), Ba on H (3+), Sn on Ba (2+), Sn on Ba (+), Sn on O (6+), Sn on O (5+), O on Ba (4+), O on Sn (4+), O on H (3+), O on H (2+), H on Ba (3+), H on Ba (2+), H on Sn (3+), H on Sn (2+), H on O (3+) and H on O (2+) are left out, since each doesn't hold that charge here, and takes electrons from the valence band or from distant atoms. The Sn vacancy (4−), the Sn vacancy (3−), the O vacancy (2−), the O vacancy (−), the H vacancy (3−), the H vacancy (2−), the OH vacancy (3−), the OH vacancy (2−), interstitial O (4−), interstitial O (3−), interstitial H (3−), interstitial H (2−), Ba on Sn (2−), Ba on Sn (−), Ba on O (4−), Ba on O (−), Ba on H (−), Sn on Ba (2−), Sn on Ba (−), O on Sn (6−), O on Sn (5−), H on Ba (3−), H on Ba (2−), H on Sn (3−), H on Sn (2−) and H on O (3−) are left out, since each doesn't hold that charge here, and gives electrons to the conduction band or to distant atoms. Whether a defect holds a charge was tested only in PBEsol or r²SCAN, so a state that is left out might be held with the Fermi level between r²SCAN's band edge and HSE06's. A hole or an electron in a wide orbital that is made of a band's own states is taken to move with that band's edge from r²SCAN to HSE06. The formation energies above include that change, which is 0.56 eV for the H vacancy (+), 0.28 eV for the OH vacancy (2+, spin 1/2), 0.56 eV for interstitial O (2+), 0.28 eV for interstitial O (+, spin 1/2), 0.28 eV for Sn on O (3+, spin 1/2), 0.56 eV for H on Ba (+), 0.56 eV for H on Sn (+), 0.28 eV for the Ba vacancy (−, spin 1/2), 0.28 eV for the Sn vacancy (−, spin 1/2), 0.38 eV for interstitial Sn (4−), 0.19 eV for interstitial Sn (3−, spin 1/2), 0.38 eV for Ba on O (2−), 0.38 eV for H on O (−) and 0.38 eV for H on O (2−, spin 1/2).", "The remaining notes are on the crystal's structure and ground state.", "The crystal's relaxation began in space group P2_1 with 18 atoms in the primitive cell, and ended within 0.03 Å of the higher symmetry of space group P2_1/m."]}, "run_times": {"this_property": ["Our DFT code, r²SCAN single point (18 atoms, 36 k-points): 29 s on 4 vCPUs (AMD EPYC).", "Our DFT code, r²SCAN single point (18 atoms, 150 k-points): 12 s on 16 vCPUs (AMD EPYC).", "Our DFT code, r²SCAN single point with band energies, 2 runs (18 atoms, 36 k-points): 11 s (bands at 47 k-points) and 18 s (bands at 93 k-points) on 16 vCPUs (AMD EPYC).", "Our DFT code, r²SCAN single point with band energies (18 atoms, 36 k-points, bands at 27 k-points): 45 s on 4 vCPUs (AMD EPYC).", "Our DFT code, HSE06 single point with band energies (18 atoms, 36 k-points, bands at 2 k-points): 88 s on 16 vCPUs (AMD EPYC).", "Our DFT code, r²SCAN single point with band energies (18 atoms, 64 k-points, bands at 4 k-points): 38 s on 4 vCPUs (Intel Xeon).", "Our DFT code, r²SCAN DFPT Γ-point phonons, permittivity and Born charges with their ground state (18 atoms, 60 k-points, further k-points of its own for the field's response): 46 s on 16 vCPUs (AMD EPYC).", "pydefect, finite-size charge corrections, 349 runs: 2 to 3 s each on 4 vCPUs, summing to 14 min.", "Our DFT code, r²SCAN DFPT permittivity and Born charges with their ground state (18 atoms, 60 k-points, further k-points of its own for the field's response): 28 s on 16 vCPUs (AMD EPYC).", "Our DFT code, RPA@r²SCAN dielectric matrix at one q-point with its ground state (18 atoms, 2 k-points, 1,224 empty bands, 150 eV screening cutoff): 45 s on 16 vCPUs (Intel Xeon).", "Our DFT code, DD-RSH-CAM single point (18 atoms, 36 k-points): 2.8 min on 16 vCPUs (Intel Xeon).", "Our DFT code, DD-RSH-CAM's screened stand-in single point with band energies (18 atoms, 36 k-points, bands at 2 k-points): 2.6 min on 16 vCPUs (Intel Xeon).", "Its runs, timed or not, include those on the perfect crystal, and any on an element, but not those behind its hull of competing phases."]}}